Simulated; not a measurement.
{"formula": "Mo3Sb7", "space_group": "Im-3m", "property": "sound speeds, the Debye temperature, and rough estimates of the thermal conductivity", "method": {"name": "Christoffel's equation for sound, starting from the crystal as relaxed in LAK", "program": "VASP 6.6.1", "in_general": "The elastic constants, from strained cells in the ground state's own method, give the speeds and the Debye temperature. Cahill's model gives the conductivity of a glass, and Slack's formula a rough one for the crystal, with no scattering calculated and the anharmonicity guessed from Poisson's ratio. In our test on 51 measured crystals, with r²SCAN's elastic constants, Slack's was typically off by a factor of 2.6, either way. The ground state's own program gives the stresses. Our own scripts fit the elastic constants to them, and apply the published formulas."}, "values": {"longitudinal_sound_speed_of_a_polycrystal_in_km/s": null, "shear_sound_speed_of_a_polycrystal_in_km/s": null, "Debye_mean_of_the_sound_speeds_in_km/s": null, "highest_sound_speed_in_any_direction_in_km/s": null, "lowest_sound_speed_in_any_direction_in_km/s": null, "acoustic_impedance_of_a_polycrystal_in_MRayl": null, "Debye_temperature_from_the_elastic_constants_in_K": null, "least_lattice_thermal_conductivity_at_300_K_by_Cahill's_model_in_W/(m_K)": null, "lattice_thermal_conductivity_at_300_K_by_Slack's_formula_in_W/(m_K)": null}, "structure": {"cell": {"a": 9.766}, "sites": [["Mo", "12e", 0.3453, 0, 0], ["Sb", "12d", 0.25, 0, 0.5], ["Sb", "16f", 0.1619, 0.1619, 0.1619]], "relaxed_in": "LAK", "starting_structure": "a calculated one from the Alexandria database"}, "notes_on_the_results": {"notes": ["Sound, from the elastic constants by VASP's LAK: not settled, since a strained cell's calculation failed."]}, "run_times": {"this_calculation": ["VASP, LAK single point, 2 runs (40 atoms, 64 k-points, spin-polarised): 2.4 to 3.1 h each on 32 vCPUs (AMD EPYC).", "VASP, LAK single point, 3 runs (40 atoms, 32 k-points, spin-polarised, light settings): 87 min to 2.6 h each on 16 vCPUs, summing to 6.5 h.", "The learned potential PET-OMat, finite-difference Hessian to precondition DFT's relaxation, 2 runs (40 atoms): 11 to 16 s each on 4 vCPUs.", "VASP, LAK relaxation (40 atoms, 32 k-points, spin-polarised, 4 steps): 6.2 h on 32 vCPUs (AMD EPYC).", "VASP, LAK relaxation in a fixed cell for the elastic constants, unfinished (40 atoms, 144 k-points, spin-polarised): 5.0 h on 32 vCPUs (AMD EPYC).", "Together these used 640 vCPU-hours."]}}